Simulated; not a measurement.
{"formula": "Y6Ge2SbTe3", "space_group": "C2/m", "property": "Bader charges", "method": {"name": "r²SCAN+rVV10, with Bader's analysis of the density", "program": "our DFT code", "known_error": "In our tests on over 100 crystals, our DFT code's and VASP's mean charges of an element differed by 0.01 e in the median, and by about 0.3 e at most, in perchlorates, where our DFT code's match a calculation with all the electrons."}, "notes": ["A Bader charge is not an oxidation state: in a salt it's usually smaller, and in an alloy it also counts how the atoms share the space.", "Our own script averages the atoms' charges, and gives any maximum of the density on a bond between two like atoms of a non-metal or metalloid to those atoms.", "Electrons between the atoms, as in an electride, count as an atom's unless the density has a maximum there.", "The values leave out spin–orbit coupling."], "values": {"mean_charges_e": {"Y": 1.73, "Ge": -2.15, "Sb": -1.8, "Te": -1.43}, "mean_basin_volumes_Å3": {"Y": 16.7, "Ge": 36.3, "Sb": 40.5, "Te": 41.2}}, "structure": {"cell": {"a": 18.8, "b": 4.27, "c": 8.648, "beta": 103.9}, "sites": [["Y", "4i", 0.1673, 0, 0.1089], ["Y", "4i", 0.1743, 0, 0.5671], ["Y", "4i", 0.4889, 0, 0.7497], ["Ge", "4i", 0.3324, 0, 0.6651], ["Sb", "2a", 0, 0, 0], ["Te", "2c", 0, 0, 0.5], ["Te", "4i", 0.3366, 0, 0.1664]], "relaxed_in": "r²SCAN+rVV10", "starting_structure": "a calculated one from the Alexandria database"}, "ground_state": {"method": "r²SCAN+rVV10", "program": "our DFT code", "energy_above_hull_meV_per_atom": 0, "magnetic_order": "none"}, "run_times": {"this_property": ["Our DFT code, r²SCAN+rVV10 single point with Bader charges (12 atoms, 288 k-points): 22 s on 16 vCPUs (AMD EPYC)."]}}